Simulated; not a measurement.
{"formula": "Cd4ZnS5", "space_group": "R3m", "property": "point defect", "of": {"defect": "S vacancy", "site": ["S", "3a", 0, 0, 0.4524]}, "method": {"name": "HSE06 supercell at one k-point, with the atoms held where r²SCAN left them after a search in PBEsol, and corrected for its size", "program": "VASP 6.6.1, with our DFT code for the band gap and the permittivities, and pydefect 0.10.1 for the correction", "known_error": "Seven anion vacancies' levels were 0.5 eV from measured ones on average."}, "notes": ["The remaining notes are on the crystal's structure and ground state.", "The gap in r²SCAN is typically 20 to 30% too narrow, by our tests."], "caution": "Some of these results are doubtful; see the notes after them.", "structure": {"cell": {"a": 4.078, "c": 50.371}, "sites": [["Cd", "3a", 0, 0, 0], ["Cd", "3a", 0, 0, 0.1963], ["Cd", "3a", 0, 0, 0.4019], ["Cd", "3a", 0, 0, 0.5981], ["Zn", "3a", 0, 0, 0.7988], ["S", "3a", 0, 0, 0.0503], ["S", "3a", 0, 0, 0.2465], ["S", "3a", 0, 0, 0.4524], ["S", "3a", 0, 0, 0.6484], ["S", "3a", 0, 0, 0.8449]], "relaxed_in": "r²SCAN", "starting_structure": "a calculated one from the Alexandria database"}, "values": {"host_band_gap_eV": 2.2, "stable_charges": [2, 0], "further_charges_may_be_stable": true, "transition_levels": [{"charges": "+2/0", "above_valence_band_eV": 1.7, "below_conduction_band_eV": 0.5}]}, "ground_state": {"method": "r²SCAN", "program": "our DFT code", "energy_above_hull_meV_per_atom": 24, "magnetic_order": "none"}, "notes_on_the_results": {"notes": ["Charges from +2 to 0 were calculated, in a supercell of 70 atoms whose images lie 10.8 Å apart. There, at one mean-value k-point, away from Γ, VASP relaxed nine defect structures with PBEsol, and then, with r²SCAN, the best at each charge that the defect held. A relaxation stops, often at its first step in the second functional, once it is predicted to gain under 4 meV more in the first or 8 meV in the second, and that gain is counted. One that runs out of steps may have up to 50 meV left. The size correction (after Kumagai and Oba) uses a static permittivity of 8.9 to 9.4 by axis. Of three sites it is on the one that is lowest at a charge of +2, by 0.32 and 0.36 eV in PBEsol. Its other charges were started only there, and on another site its levels may differ. Of the five sites that S has, only three were calculated.", "VASP then ran HSE06 on four of the defect's structures and on the perfect cell, with the atoms held. Those are the states that were stable in r²SCAN or might become so, and the hybrid hasn't tested any other charge. The valence-band top is the perfect cell's highest level, moved by r²SCAN's step from its k-point to the true top, and the gap of 2.2 eV is HSE06's by our DFT code.", "As the Fermi level rises through the gap, the defect's charge seems to go from +2 to 0. (+2/0) lies 1.70 eV above the valence-band top and 0.50 eV below the conduction-band bottom. It takes more than one electron at once (negative U), and there the charge +1 lies 0.33 eV higher. No negative state was found to be stable in the gap.", "Counting from the valence-band top, the study from r²SCAN's energies, in the same gap, has (+2/0) at 1.56 eV.", "At a charge of +2, its 3 nearest Zn (at first 2.44 Å away) move about 0.8 Å outwards, and its nearest Cd (at first 2.54 Å away) moves about 0.7 Å outwards. At a charge of 0, its 3 nearest Zn (at first 2.44 Å away) move by up to 0.7 Å outwards and 0.3 Å inwards, and its nearest Cd (at first 2.54 Å away) moves about 0.75 Å inwards.", "No run was made at a negative charge, since the search stops where PBEsol shows no level of the defect's own for more electrons, so such a state isn't ruled out.", "The study in r²SCAN has these doubts, which the hybrid hasn't tested. A separate search, for the crystal's doping limits or its neutral vacancies, which our DFT code relaxed from a learned potential's guesses, found this defect lower, with a formation energy at the valence-band top of 1.16 eV at a charge of 0 and 3.52 eV at −1, though perhaps on another site. So a stable charge or a level may be missing or wrong here."]}, "run_times": {"this_property": ["Our DFT code, r²SCAN single point (10 atoms, 49 k-points): 5 s on 4 vCPUs (AMD EPYC 9R45).", "Our DFT code, HSE06 single point (10 atoms, 49 k-points): 45 s on 16 vCPUs (AMD EPYC).", "Our DFT code, r²SCAN single point with band energies (10 atoms, 100 k-points, bands at 4 k-points): 14 s on 4 vCPUs (Intel Xeon 6975P-C).", "Our DFT code, r²SCAN DFPT Γ-point phonons, permittivity and Born charges with their ground state (10 atoms, 100 k-points, further k-points of its own for the field's response): 55 s on 16 vCPUs (AMD EPYC).", "pydefect, finite-size charge corrections, 14 runs: 2 to 6 s each on 4 vCPUs, summing to 40 s.", "Its runs, timed or not, include those on the perfect crystal, and the semilocal search for the defect's structures."]}}